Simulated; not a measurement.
{"formula": "Cr2O5", "space_group": "Pmmn", "property": "relaxed structure and formation energy", "method": {"name": "r²SCAN+U+rVV10 (U = 1 eV on Cr)", "program": "dft", "known_error": "On oxides and halides with a U in our tests, it missed measured formation enthalpies by 0.03 eV per atom and volumes by 2% on average. Its competing phases and elements may have used any of our builds. Put on one zero, their energies agreed within 0.13 meV per atom in nine of ten, but about one magnetic run in fifty ended in another state."}, "notes": ["A learned potential took the relaxation's first steps, and DFT finished it. No distortion of lower symmetry was looked for, except any that an order of spins or orbitals brings, so the crystal may be unstable against one.", "The hull is built from a list of measured and predicted phases of these elements, in the same method. Most of those were relaxed by a learned potential and then loosely by DFT, which in a few left the potential's cell as it was.", "The energies of the metals with a U, and of O₂, F₂ and Cl₂, each have a shift that is fitted to measured formation enthalpies.", "A label such as O1 counts that element's sites, in the structure's order.", "The formation energy is relative to Cr's fitted energy and O₂'s fitted energy.", "The relaxed crystal is itself among the listed phases, one from the Materials Project.", "In our tests on oxides, the gap in r²SCAN with a U missed measured ones by 0.5 eV on average, and was about as often too wide as too narrow.", "r²SCAN+U+rVV10 can choose the wrong magnetic order, or give one to a crystal that really has none."], "caution": "Some of these results are doubtful; see the notes after them.", "structure": {"origin_choice": 2, "cell": {"a": 3.588, "b": 10.803, "c": 4.56}, "sites": [["Cr", "4e", 0.25, 0.0971, 0.1209], ["O", "2a", 0.25, 0.25, 0.9892], ["O", "4e", 0.25, 0.1013, 0.4597], ["O", "4e", 0.25, 0.5693, 0.9887]], "relaxed_in": "r²SCAN+U+rVV10 (U = 1 eV on Cr)", "before_relaxation": {"source": "a calculated one from the Alexandria database", "space_group": "Pmmn", "origin_choice": 2, "cell": {"a": 3.717, "b": 10.768, "c": 5.259}, "sites": [["Cr", "4e", 0.25, 0.0954, 0.1098], ["O", "2a", 0.25, 0.25, 0.9782], ["O", "4e", 0.25, 0.0969, 0.4105], ["O", "4e", 0.25, 0.5688, 0.9753]]}}, "values": {"formation_energy_eV_per_atom": -1.678, "energy_above_hull_meV_per_atom": 111, "band_gap_eV": 1.55, "gap_is_direct": false, "least_direct_gap_eV": 1.6, "density_g_per_cm3": 3.46, "volume_Å3_per_atom": 12.63, "magnetic_order": "antiferromagnetic", "kind_of_order_is_decided_in_this_method": true, "net_moment_μB_per_formula_unit": 0.0, "dimensions_of_bonding": 2, "is_polar": false, "nearest_neighbours_Å": {"Cr–O": 1.55}, "neighbours": {"Cr": "5 O (1 at 1.55 and 4 at 1.76 to 1.90 Å) [CrO₅ square pyramid]", "O1": "2 Cr at 1.76 Å (140° apart)", "O2": "1 Cr at 1.55 Å", "O3": "3 Cr (2 at 1.89 and 1 at 1.90 Å)"}, "shortest_distances_of_other_pairs_Å": {"Cr–Cr": 2.97}, "lowest_mixture_of_other_formulas": [{"formula": "CrO2", "space_group": "P4_2/mnm", "share_of_atoms": 0.857, "formation_energy_eV_per_atom": -2.087, "structure_is_from": "the Materials Project"}, {"formula": "O2", "share_of_atoms": 0.143}], "energy_above_that_mixture_meV_per_atom": 111}, "notes_on_the_results": {"notes": ["Through its 5 O, Cr shares edges with 2 Cr, and corners with 3 Cr (Cr–O–Cr 140 to 144°).", "The strongest bonds, judged by their lengths, form layers, and the shortest contact between those is O–O at 2.85 Å.", "Only estimates put some other structures of this formula higher, so one may still be lower. They rest on stored DFT results in the DFT code's r²SCAN+U, shifted by a fit to the scale of the DFT code's r²SCAN+U+rVV10. Only the shift depends on structures that a learned potential relaxed. The nearest are in space groups Cmcm and P-1, and are estimated to lie about 25 and 75 meV per atom higher.", "Occupations of the d shells' natural orbitals, out of 1 for each spin, with U = 1 eV on Cr: Cr, majority 0.95, 0.46, 0.44 × 2, 0.36 and minority 0.39, 0.35, 0.34, 0.33, 0.23.", "The electrons with a U may settle in several states, and this is the lowest that a search found in this cell.", "The band gap is indirect, from the zone-boundary point k = (0, 0.5, 0.5) to a point near k = (0.37, 0.5, 0). The least direct gap lies at a point near k = (0.33, 0, 0). Here k is in the reciprocal axes of the conventional cell."]}, "run_times": {"relaxation_and_ground_state": ["The learned potential PET-OMat, first guess at the structure, which DFT may not use (14 atoms): 10 s on 4 vCPUs (Intel Xeon).", "r²SCAN+U+rVV10 single point, 9 runs (14 atoms): from 7 s (32 k-points, spin-polarised, light settings) to 15 s (100 k-points, spin-polarised, light settings) on 4 vCPUs (AMD EPYC), summing to 1.7 min.", "r²SCAN+U+rVV10 single point, 27 runs (spin-polarised): from 5 s (28 atoms, 48 k-points, light settings) to 12 s (14 atoms, 150 k-points, light settings) on 16 vCPUs (AMD EPYC), summing to 4.1 min.", "r²SCAN+U+rVV10 search for the lowest filling of the orbitals, 2 runs (14 atoms, 18 k-points, spin-polarised, light settings): 11 to 31 s each on 4 vCPUs (AMD EPYC).", "r²SCAN+U+rVV10 relaxation, 9 runs (14 atoms): from 11 s (60 k-points, spin-polarised, 2 steps) to 26 s (48 k-points, spin-polarised, 11 steps) on 16 vCPUs (AMD EPYC), summing to 2.5 min.", "r²SCAN+U+rVV10 single point with band energies, 3 runs (14 atoms, 216 k-points, spin-polarised): from 15 s (bands at 39 k-points) to 18 s (bands at 46 k-points) on 16 vCPUs (AMD EPYC), summing to 49 s.", "Together these used 2.2 vCPU-hours."]}}